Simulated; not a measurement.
{"formula": "NaAsP2O8", "space_group": "C2/m", "property": "band gap", "method": {"name": "HSE06, without phonons or spin–orbit coupling, but for the values that name the coupling", "program": "dft", "known_error": "In our tests on crystals other than halides to which it gave 4 to 6 eV, HSE06 missed 14 measured band gaps by 0.4 eV on average, nearly always too narrow, and 28 edges of absorption by as much, either way."}, "notes": ["Coordinates of k are in the reciprocal axes of the conventional cell."], "values": {"band_gap_eV": 4.56, "gap_type": "direct", "valence_top_at": "zone-boundary point k = (1, 0, 0)", "conduction_bottom_at": "zone-boundary point k = (1, 0, 0)", "least_direct_gap_eV": 4.56, "band_gap_with_spin_orbit_eV": 4.56}, "structure": {"cell": {"a": 7.706, "b": 5.03, "c": 7.234, "beta": 91.84}, "sites": [["Na", "2a", 0, 0, 0], ["As", "2c", 0, 0, 0.5], ["P", "4i", 0.3595, 0, 0.7097], ["O", "4i", 0.2309, 0, 0.5393], ["O", "4i", 0.2898, 0, 0.8961], ["O", "8j", 0.021, 0.2497, 0.3181]], "relaxed_in": "r²SCAN", "starting_structure": "a calculated one from the Alexandria database"}, "ground_state": {"method": "r²SCAN", "program": "dft", "energy_above_hull_meV_per_atom": 17, "band_gap_eV": 3.34, "magnetic_order": "none"}, "notes_on_the_results": {"notes": ["Spin–orbit coupling doesn't change the gap in r²SCAN on this structure, and so is taken not to change HSE06's."]}, "run_times": {"this_property": ["HSE06 single point with band energies (12 atoms, 48 k-points, bands at 3 k-points): 10 s on 16 vCPUs (Intel Xeon).", "r²SCAN+SOC single point with band energies (12 atoms, 60 k-points, with a search for the band edges over many further k-points): 10 s on 16 vCPUs (AMD EPYC).", "Together these used 5.3 vCPU-minutes.", "Of these, the runs added for a study of the band edges with spin–orbit coupling (methods run: r²SCAN+SOC) used 2.7 vCPU-minutes.", "A calculation may also rest on runs that weren't added for it."]}}